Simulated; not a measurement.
{"formula": "GeO2", "space_group": "P3_121", "property": "Seebeck coefficient against doping and temperature", "of": {"carriers": "holes"}, "method": {"name": "Boltzmann equation at a constant relaxation time, on r²SCAN's bands with spin–orbit coupling", "program": "The DFT code and BoltzTraP2 26.3.1", "known_error": "In our only tests with gaps over 1 eV in r²SCAN, on three oxides and TiCoSb, whose gaps reach 2.2 eV, it fell short of all 14 measured coefficients, typically by a third."}, "notes": ["BoltzTraP2 interpolated the bands from 94 k-points that symmetry leaves distinct, and misses further points near the edges by about 2 meV.", "Each mass is that of one parabolic band with as many holes and the same conductivity or Seebeck coefficient.", "The values without an axis are for grains of all orientations side by side.", "While one sign of carrier conducts, the coefficient depends on how the relaxation time changes with energy, and not on its length. The second set of values has scattering in proportion to the density of states, which in doped crystals missed measurements by more, nearly always falling short, and sometimes had the wrong sign.", "Doping only moves the Fermi level in the static crystal's bands, which is crude at 10²¹ per cm³. Phonon drag and polarons are left out, and whether the crystal can be so doped or so heated isn't calculated.", "The remaining notes are on the crystal's structure and ground state.", "A real form can lie above another if it is made at high pressure or temperature. DFT can also misrank two forms, as r²SCAN puts rutile above anatase, and hcp Co above bcc.", "The gap in r²SCAN is typically 20 to 30% too narrow, by our tests."], "caution": "Some of these results are doubtful; see the notes after them.", "structure": {"cell": {"a": 4.988, "c": 5.675}, "sites": [["Ge", "3a", 0.451, 0, "1/3"], ["O", "6c", 0.093, 0.6968, 0.4232]], "relaxed_in": "r²SCAN", "starting_structure": "a measured one from the Crystallography Open Database"}, "values": {"net_doping_per_cm3": [1e+18, 1e+19, 1e+20, 1e+21], "seebeck_coefficient_microvolt_per_K": {"300 K": [840, 641, 443, 243], "600 K": [884, 686, 487, 288], "900 K": [917, 719, 520, 322]}, "seebeck_coefficient_with_scattering_by_density_of_states_microvolt_per_K": {"300 K": [837, 639, 441, 242], "600 K": [893, 694, 496, 298], "900 K": [927, 729, 530, 332]}, "seebeck_coefficient_by_axis_microvolt_per_K": {"a": {"300 K": [865, 666, 468, 266], "600 K": [883, 685, 486, 285], "900 K": [902, 704, 505, 306]}, "c": {"300 K": [824, 625, 427, 227], "600 K": [885, 687, 488, 291], "900 K": [928, 729, 531, 334]}}, "conductivity_over_relaxation_time_1e18_per_ohm_m_s": {"300 K": [0.0036, 0.036, 0.36, 3.5], "600 K": [0.0027, 0.027, 0.27, 2.6], "900 K": [0.0022, 0.022, 0.22, 2.2]}, "conductivity_over_relaxation_time_by_axis_1e18_per_ohm_m_s": {"a": {"300 K": [0.0021, 0.021, 0.21, 2.1], "600 K": [0.0017, 0.017, 0.17, 1.7], "900 K": [0.0014, 0.014, 0.14, 1.4]}, "c": {"300 K": [0.0065, 0.065, 0.65, 6.1], "600 K": [0.0045, 0.045, 0.45, 4.3], "900 K": [0.0039, 0.039, 0.39, 3.8]}}, "fermi_level_below_the_valence_band_top_eV": {"300 K": [-0.21, -0.15, -0.09, -0.02], "600 K": [-0.45, -0.33, -0.21, -0.09], "900 K": [-0.71, -0.53, -0.35, -0.17]}, "conductivity_mass_in_electron_masses": {"300 K": [7.9, 7.9, 7.9, 8.1], "600 K": [11, 11, 11, 11], "900 K": [13, 13, 13, 13]}, "seebeck_mass_in_electron_masses": {"300 K": [15, 15, 15, 14], "600 K": [10, 10, 10, 10], "900 K": [8.8, 8.9, 8.8, 8.7]}, "highest_power_factor_over_relaxation_time_1e10_W_per_m_K2_s": {"300 K": 20, "600 K": 22, "900 K": 22}, "doping_at_that_power_factor_per_cm3": {"300 K": 1e+21, "600 K": 1e+21, "900 K": 1e+21}, "seebeck_coefficient_at_that_power_factor_microvolt_per_K": {"300 K": 243, "600 K": 288, "900 K": 322}, "gap_of_these_bands_eV": 4.22}, "ground_state": {"method": "r²SCAN", "program": "dft", "energy_above_hull_meV_per_atom": 58, "magnetic_order": "none"}, "notes_on_the_results": {"notes": ["The holes are so heavy that they may hop rather than move in bands, which the calculation assumes.", "The bands have a gap of 4.22 eV, against a gap of 4.22 eV without spin–orbit coupling.", "Within 0.3 eV of their top, the valence bands have maxima at K (one valley), at L (3 valleys, 0.01 eV lower), at Γ (one valley, 0.06 eV lower), at a point near k = (0.33, 0.33, 0.1) (4 valleys, 0.12 eV lower) and further off at other points. Here k is in the reciprocal axes of the conventional cell. Valleys with a barrier of under 15 meV between them count as one.", "The highest power factor is sought among the dopings of 10¹⁷ to 10²¹ per cm³ that give the coefficient the carriers' own sign, and leave the Fermi level within 0.5 eV of the gap. At 300, 600 and 900 K it is still rising at one of those limits.", "The remaining notes are on the crystal's structure and ground state.", "The crystal lies 58 meV per atom above another structure of this formula, one from the Materials Project in space group P4_2/mnm."]}, "run_times": {"this_property": ["r²SCAN+SOC single point with band energies, 2 runs (9 atoms, 100 k-points): 23 s (bands at 55 k-points) and 23 s (bands at 75 k-points) on 16 vCPUs (AMD EPYC).", "r²SCAN+SOC single point with band energies (9 atoms, 100 k-points, bands at 4 k-points): 28 s on 4 vCPUs (AMD EPYC).", "BoltzTraP2, band interpolation and Boltzmann transport (9 atoms, 18 bands, 94 irreducible k-points): 17 s on 4 vCPUs (AMD EPYC).", "BoltzTraP2, band interpolation and search for valleys (9 atoms, 18 bands, 94 irreducible k-points): 6 s on 4 vCPUs (AMD EPYC).", "Together these used 16 vCPU-minutes."]}}